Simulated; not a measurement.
{"formula": "DyVO4", "space_group": "I4_1/amd", "property": "relaxed structure and ground state", "method": {"name": "BLYP", "program": "our DFT code", "in_general": "The crystal is relaxed with density functional theory in our DFT code, a plane-wave PAW code, using BLYP, a GGA functional, with spin. DFT starts from a learned potential's guess (PET-MAD or PET-OMat) where that lies near the starting structure, and from the starting structure too where the guess goes far. A few collinear magnetic orders are tried wherever a moment survives, and the relaxation keeps the starting symmetry unless such an order lowers it. All this is at 0 K, for perfectly ordered crystals, without zero-point energy, spin–orbit coupling, a Hubbard U or long-range dispersion forces.", "caveats": ["Holding 4f in the core can leave false steps in formation energy against La and Lu, which keep it in the valence. We haven't measured them in BLYP. A frozen 4f shell overstates the lanthanides' contraction. In our r²SCAN tests against measured cells, insulators' volumes were typically 2% too large with Pr or Nd and 1 to 2% too small with Dy to Tm, against 0.5% too large with Y, La or Lu.", "Our PAW files hold the 4f electrons of Dy in the core, as those of a trivalent ion, so its 4f moments and levels are left out unless a method treats that shell by name."]}, "notes": ["Dy is calculated as trivalent, with its 4f electrons held in the core, so their moment and levels are left out. Its PAW file is pslibrary's, regenerated by Quantum ESPRESSO 7.5's atomic code with an added f projector that was set by agreement with VASP.", "Holding 4f in the core can leave false steps in formation energy against La and Lu, which keep it in the valence. We haven't measured them in BLYP. A frozen 4f shell overstates the lanthanides' contraction. In our r²SCAN tests against measured cells, insulators' volumes were typically 2% too large with Pr or Nd and 1 to 2% too small with Dy to Tm, against 0.5% too large with Y, La or Lu."], "structure": {"origin_choice": 2, "cell": {"a": 7.256, "c": 6.374}, "sites": [["Dy", "4a", 0, 0.75, 0.125], ["V", "4b", 0, 0.25, 0.375], ["O", "16h", 0, 0.0666, 0.2017]], "relaxed_in": "BLYP", "starting_structure": "a measured one from the Crystallography Open Database", "before_relaxation": {"space_group": "I4_1/amd", "origin_choice": 2, "cell": {"a": 7.143, "c": 6.313}, "sites": [["Dy", "4a", 0, 0.75, 0.125], ["V", "4b", 0, 0.25, 0.375], ["O", "16h", 0, 0.065, 0.199]]}}, "values": {"volume_Å3_per_atom": 13.98, "density_g_per_cm3": 5.49, "formation_energy_eV_per_atom": -3.207, "band_gap_eV": 2.84, "least_direct_gap_eV": 2.84, "magnetic_order_without_4f_moments": "none"}, "measured": ["Measured at an unlisted temperature: a = 7.143 Å and c = 6.313 Å (Fuess and Kallel, Journal of Solid State Chemistry 5, 11, 1972; COD 1526060). The relaxed volume is 4.2% larger. In the measured cell, the relaxed fractional coordinates put every atom within 0.03 Å of its measured place."], "notes_on_the_results": {"notes": ["Relaxed DyVO₄: space group I4_1/amd, 12 atoms in the primitive cell, 13.98 Å³ per atom, 5.49 g/cm³", "Neighbours: Dy has 8 O (4 at 2.35 and 4 at 2.47 Å) [distorted DyO₈ triangular dodecahedron]. V has 4 O at 1.73 Å [VO₄ tetrahedron, angles 101 to 114°]. O has 1 V at 1.73 Å and 2 Dy at 2.35 and 2.47 Å. The shortest Dy–V distance is 3.19 Å, Dy–Dy 3.96 Å and V–V 3.96 Å.", "Formation energy: −3.207 eV per atom, from hcp Dy (space group P6_3/mmc), bcc V (space group Im-3m) and O₂ molecules.", "Magnetism: no moments survive from a start with parallel spins. Dy's 4f moment is left out, since its 4f electrons are held in the core.", "Band gap (BLYP): 2.84 eV, direct, at Γ."]}, "run_times": {"this_calculation": ["Our DFT code, BLYP single point, 2 runs (12 atoms): 5 s (6×6×6 k-mesh) and 9 s (4×4×4 k-mesh, spin-polarised) on 4 vCPUs (Intel Xeon).", "Our DFT code, BLYP relaxation (12 atoms, 4×4×4 k-mesh, 6 steps): 17 s on 4 vCPUs (Intel Xeon).", "Our DFT code, BLYP single point with band energies, 3 runs (12 atoms, 4×4×4 k-mesh): from 4 s (bands at 9 k-points) to 7 s (bands at 60 k-points) on 4 vCPUs (Intel Xeon), summing to 15 s.", "Together these used 3.1 vCPU-minutes."]}}